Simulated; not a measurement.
{"formula": "Y5Rh4Au", "space_group": "P4/mmm", "property": "Bader charges", "method": {"name": "r²SCAN, with Bader's analysis of the density", "program": "our DFT code", "known_error": "In our tests on over 100 crystals, our DFT code's and VASP's mean charges of an element differed by 0.01 e in the median, and by about 0.3 e at most, in perchlorates, where our DFT code's match a calculation with all the electrons."}, "notes": ["Sites are numbered by element in the order of the structure's list, and are given only where an element's atoms differ by 0.05 e or more.", "A Bader charge is not an oxidation state: in a salt it's usually smaller, and in an alloy it also counts how the atoms share the space.", "Our own script averages the atoms' charges, and gives any maximum of the density on a bond between two like atoms of a non-metal or metalloid to those atoms.", "Electrons between the atoms, as in an electride, count as an atom's unless the density has a maximum there.", "The values leave out spin–orbit coupling."], "values": {"mean_charges_e": {"Y": 1.63, "Rh": -1.67, "Au": -1.49}, "charges_of_unlike_sites_e": {"Rh1": -1.64, "Rh2": -1.7}, "mean_basin_volumes_Å3": {"Y": 14.8, "Rh": 25.9, "Au": 28.5}}, "structure": {"cell": {"a": 3.417, "c": 17.619}, "sites": [["Y", "1a", 0, 0, 0], ["Y", "2g", 0, 0, 0.1952], ["Y", "2g", 0, 0, 0.3901], ["Rh", "2h", 0.5, 0.5, 0.0977], ["Rh", "2h", 0.5, 0.5, 0.2939], ["Au", "1d", 0.5, 0.5, 0.5]], "relaxed_in": "r²SCAN", "starting_structure": "a calculated one from the Alexandria database"}, "ground_state": {"method": "r²SCAN", "program": "our DFT code", "energy_above_hull_meV_per_atom": 9, "magnetic_order": "none"}, "run_times": {"this_property": ["Our DFT code, r²SCAN single point with Bader charges (10 atoms, 400 k-points): 29 s on 4 vCPUs (AMD EPYC)."]}}